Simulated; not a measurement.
{"material": "amorphous SiO₂/largely crystalline HfO₂ with an oxide layer of 50% Ba and 50% Tl", "family": "dipole layers between amorphous silica and largely crystalline hafnia", "design": {"dopant": "Tl", "codopant": "Ba", "share": 50}, "added_cations_1e14_per_cm2": {"Ba": 3.63, "Tl": 3.63}, "method": "Learned potentials made this structure. NEP89 quenched the two films, and PET-MAD relaxed them, and then, with every mass set to 25 u, melted the middle of the stack at 5000 K, held it at 3200 K for 4.5 ps, cooled it to 1400 K in 9 ps and then to 100 K, and relaxed it. r²SCAN at 500 eV (PAW, Γ point, dipole correction) then relaxed it for up to 12 steps, towards 0.12 eV/Å. Atoms tagged 0 stayed where the potentials put them, and those tagged 2 moved as one body. The undoped stacks' and crystalline oxides' values were calculated beforehand in the DFT code, with the same PAW files. A threshold shift is the vacuum step of a blank, which is the same stack with a layer of HfO₂, less this stack's.", "check_against_measurements": "This method missed its check: for six elements, differences between mean shifts were 0.32 V off, where 0.25 was allowed and predicting no change gives 0.44. That supports a large change's direction, and not its size. The other quantities are unchecked. No measured shift was compared for Ba. No measured shift was compared for Tl.", "limits": "There is no silicon channel, gate metal or fixed charge, and the layer was put at the interface by hand. The potentials have no explicit long-range electrostatics. PET-MAD's energies favour large dipoles more than r²SCAN's do, so it probably exaggerates differences between layers. The slab's free faces can set its gap. The melt's height is fixed by an assumed volume for each oxide, which the added thickness mostly repeats.", "note": "This is one small glass. Its step scatters from glass to glass by 0.6 to 1.2 V, depending on the layer, so only the mean of many is a prediction. A state's shares are as the DFT code divides it among the atoms, and another division would give other shares.", "zero_of_the_shifts": "The blank only adds HfO₂ to HfO₂, which should shift nothing, yet its vacuum step lies 0.26 ± 0.05 V from that of the stack with no layer, for an unknown cause. So the zero of these shifts is unsure by about that much, and those from the blank were mostly more negative than the measured ones.", "threshold_shift_of_all_cells_V": {"mean": -1.198, "standard_error": 0.087, "cells": 123, "mean_from_the_stack_with_no_layer": -0.944}, "r2SCAN": {"vacuum_step_hafnia_less_silica_eV": 0.179, "slab_gap_eV": 3.321, "highest_filled_state_shares": {"O": 0.59, "Si": 0.0, "Hf": 0.04, "Tl": 0.36, "Ba": 0.01}, "lowest_empty_state_shares": {"O": 0.57, "Si": 0.29, "Hf": 0.0, "Tl": 0.12, "Ba": 0.02}, "threshold_shift_V": -1.147, "largest_force_left_eV_per_angstrom": 0.076, "dopants": {"Ba": {"effective_coordination_number": 5.24, "oxygen_bond_angstrom": 2.679, "share_of_its_oxygens_on_Si": 0.53, "share_of_its_oxygens_on_Hf": 0.53}, "Tl": {"effective_coordination_number": 3.13, "oxygen_bond_angstrom": 2.536, "share_of_its_oxygens_on_Si": 0.42, "share_of_its_oxygens_on_Hf": 0.67}}, "Si_O_Si_bridges": 43, "oxygens_on_one_Si": 9, "O_O_bonds": 0}, "structure_from_the_learned_potentials": {"cell_angstrom": [10.5, 10.5, 30.0], "elements": "O O O Si O O Si O O Si Si Si O O Si Si O Si O Si O Si Si Si O O Si O Si O O O Si Si O O Si O O Si O O Si O O O O O O O O O O Si O Si Si O O Si O O O O O O O O Si O O O O Hf Hf O O O O O O O O Hf Hf O O Hf O O O Hf O O O O Hf Hf O O O O Hf O Hf O O O Hf O Hf Hf O O O O O Hf Hf Hf O O O Hf Hf O O Hf O Hf O O O Hf O Hf O O O O Hf O Hf O Tl O Ba Tl Ba Ba O Tl O Ba O O O Tl", "tags": "01101111001111000100001000001101110101111011110100001100111001111000101021211221222121121211111111222211122221221211122112212211122222112112221111111111111111", "positions_angstrom": [[9.99, 1.163, 5.588], [8.152, 3.972, 10.355], [6.47, 1.688, 13.892], [6.334, 0.602, 7.378], [10.171, 8.514, 9.592], [9.381, 7.912, 14.221], [8.891, 7.803, 12.731], [9.357, 9.296, 12.091], [8.33, 4.993, 8.081], [7.31, 4.896, 9.345], [0.03, 1.514, 9.419], [4.409, 8.628, 10.071], [7.588, 9.009, 10.416], [6.964, 6.24, 10.172], [10.016, 8.405, 7.969], [2.273, 7.023, 7.198], [2.165, 5.665, 6.3], [9.251, 3.437, 11.404], [5.89, 4.426, 8.664], [10.462, 2.546, 6.377], [2.137, 4.033, 8.369], [7.879, 7.685, 6.155], [4.519, 4.255, 11.973], [8.198, 4.75, 6.464], [9.816, 9.944, 7.468], [5.176, 10.099, 6.826], [4.969, 8.501, 7.048], [7.59, 0.715, 6.36], [6.253, 6.714, 11.553], [10.148, 4.42, 12.331], [8.616, 7.689, 7.592], [5.598, 3.034, 11.64], [0.407, 5.808, 11.844], [9.157, 9.439, 10.488], [2.608, 6.528, 8.723], [8.254, 1.977, 17.135], [9.007, 10.452, 6.143], [10.397, 2.63, 10.576], [3.602, 4.671, 10.622], [6.604, 10.302, 10.275], [1.516, 10.235, 12.135], [3.49, 7.952, 6.604], [8.942, 0.586, 17.59], [8.302, 2.669, 12.463], [9.41, 0.442, 9.94], [7.004, 0.876, 11.36], [8.546, 9.016, 5.391], [9.648, 6.814, 11.68], [6.987, 0.029, 8.743], [0.841, 7.789, 7.247], [8.214, 6.169, 5.621], [1.482, 3.083, 6.017], [4.936, 7.618, 11.19], [6.713, 2.105, 12.387], [6.249, 7.796, 6.31], [5.566, 3.624, 7.265], [2.412, 5.128, 9.581], [9.157, 9.994, 16.48], [1.459, 0.678, 9.548], [2.477, 4.132, 6.785], [10.492, 2.224, 7.96], [7.288, 7.446, 12.578], [5.018, 10.083, 10.453], [2.806, 8.94, 10.082], [5.597, 5.465, 12.328], [5.664, 2.043, 7.578], [4.088, 3.887, 6.637], [4.992, 8.235, 8.637], [1.918, 10.128, 10.666], [6.736, 4.058, 6.217], [1.052, 5.422, 10.403], [9.41, 3.754, 6.034], [3.569, 0.363, 22.595], [9.129, 0.302, 20.564], [2.157, 5.62, 23.08], [10.224, 0.819, 18.578], [2.354, 9.139, 21.001], [8.777, 2.121, 24.56], [8.779, 9.117, 24.561], [2.33, 6.946, 18.712], [1.042, 0.37, 22.795], [6.293, 3.871, 22.795], [0.72, 9.121, 24.607], [6.341, 5.463, 19.216], [10.073, 0.369, 24.187], [2.296, 3.872, 18.961], [4.686, 5.918, 20.275], [2.158, 9.12, 23.08], [5.417, 0.649, 19.677], [8.778, 5.621, 24.562], [0.444, 5.165, 16.826], [8.99, 3.82, 20.479], [7.732, 2.111, 20.821], [7.852, 0.208, 18.805], [7.637, 5.493, 20.953], [2.436, 0.622, 18.869], [3.219, 7.352, 20.442], [6.532, 2.158, 18.759], [8.821, 7.364, 22.602], [3.528, 9.118, 24.553], [8.821, 0.365, 22.604], [0.719, 2.121, 24.608], [0.808, 5.592, 18.747], [4.525, 8.782, 19.815], [9.422, 3.726, 16.767], [6.294, 0.372, 22.794], [3.568, 3.867, 22.597], [1.04, 3.87, 22.792], [4.821, 7.37, 24.182], [10.263, 3.598, 18.78], [7.409, 9.121, 23.088], [2.156, 2.121, 23.079], [7.581, 9.242, 20.965], [5.967, 2.12, 24.608], [10.374, 2.645, 15.451], [7.734, 3.976, 18.781], [10.357, 2.047, 20.856], [4.82, 0.369, 24.18], [10.073, 3.869, 24.186], [1.196, 2.154, 19.363], [5.322, 3.551, 19.636], [1.042, 7.369, 22.794], [6.294, 7.371, 22.797], [3.593, 4.078, 20.477], [4.821, 3.87, 24.181], [5.968, 5.62, 24.609], [9.943, 7.11, 18.542], [6.347, 9.231, 19.178], [2.271, 5.589, 21.009], [7.408, 2.121, 23.087], [3.526, 2.118, 24.55], [3.528, 5.621, 24.552], [0.721, 5.619, 24.606], [10.073, 7.369, 24.186], [10.075, 9.093, 20.419], [9.023, 7.358, 20.367], [3.57, 7.366, 22.595], [2.682, 2.14, 20.92], [5.782, 5.785, 17.373], [8.818, 3.868, 22.604], [7.408, 5.621, 23.089], [5.967, 9.122, 24.608], [3.582, 0.184, 20.394], [8.187, 4.807, 15.796], [4.795, 0.304, 15.852], [3.733, 3.941, 13.305], [9.182, 0.738, 14.243], [1.479, 8.389, 14.108], [1.591, 4.294, 14.607], [8.242, 7.344, 16.492], [7.305, 7.367, 19.165], [1.118, 9.09, 17.759], [6.037, 9.048, 17.26], [5.885, 3.957, 15.347], [10.14, 5.564, 20.503], [1.443, 6.277, 12.945], [5.525, 2.155, 17.137], [4.24, 7.388, 16.681]]}, "structure_after_r2SCAN": {"cell_angstrom": [10.5, 10.5, 30.0], "elements": "O O O Si O O Si O O Si Si Si O O Si Si O Si O Si O Si Si Si O O Si O Si O O O Si Si O O Si O O Si O O Si O O O O O O O O O O Si O Si Si O O Si O O O O O O O O Si O O O O Hf Hf O O O O O O O O Hf Hf O O Hf O O O Hf O O O O Hf Hf O O O O Hf O Hf O O O Hf O Hf Hf O O O O O Hf Hf Hf O O O Hf Hf O O Hf O Hf O O O Hf O Hf O O O O Hf O Hf O Tl O Ba Tl Ba Ba O Tl O Ba O O O Tl", "tags": "01101111001111000100001000001101110101111011110100001100111001111000101021211221222121121211111111222211122221221211122112212211122222112112221111111111111111", "positions_angstrom": [[9.99, 1.163, 5.588], [8.112, 3.946, 10.351], [6.356, 1.555, 13.818], [6.334, 0.602, 7.378], [10.193, 8.469, 9.585], [9.275, 7.692, 14.219], [8.826, 7.683, 12.719], [9.342, 9.185, 12.117], [8.33, 4.993, 8.081], [7.31, 4.896, 9.345], [0.027, 1.5, 9.424], [4.398, 8.609, 10.074], [7.623, 8.97, 10.381], [6.936, 6.231, 10.162], [10.016, 8.405, 7.969], [2.273, 7.023, 7.198], [2.165, 5.665, 6.3], [9.185, 3.394, 11.42], [5.89, 4.426, 8.664], [10.462, 2.546, 6.377], [2.137, 4.033, 8.369], [7.879, 7.685, 6.155], [4.46, 4.176, 11.955], [8.198, 4.75, 6.464], [9.816, 9.944, 7.468], [5.176, 10.099, 6.826], [4.969, 8.501, 7.048], [7.59, 0.715, 6.36], [6.18, 6.648, 11.539], [10.109, 4.363, 12.331], [8.616, 7.689, 7.592], [5.533, 2.958, 11.585], [0.361, 5.753, 11.841], [9.191, 9.379, 10.514], [2.608, 6.528, 8.723], [8.06, 1.635, 17.057], [9.007, 10.452, 6.143], [10.329, 2.606, 10.571], [3.57, 4.63, 10.6], [6.636, 10.255, 10.273], [1.512, 10.24, 12.112], [3.49, 7.952, 6.604], [8.663, 0.225, 17.561], [8.218, 2.659, 12.48], [9.461, 0.378, 9.954], [7.054, 0.852, 11.321], [8.546, 9.016, 5.391], [9.572, 6.72, 11.635], [6.987, 0.029, 8.743], [0.841, 7.789, 7.247], [8.214, 6.169, 5.621], [1.482, 3.083, 6.017], [4.861, 7.542, 11.164], [6.654, 2.051, 12.352], [6.249, 7.796, 6.31], [5.566, 3.624, 7.265], [2.39, 5.125, 9.583], [8.859, 9.634, 16.444], [1.489, 0.727, 9.537], [2.477, 4.132, 6.785], [10.492, 2.224, 7.96], [7.207, 7.407, 12.545], [5.061, 10.023, 10.496], [2.812, 8.979, 10.038], [5.541, 5.383, 12.295], [5.664, 2.043, 7.578], [4.088, 3.887, 6.637], [4.992, 8.235, 8.637], [1.923, 10.154, 10.647], [6.736, 4.058, 6.217], [1.023, 5.398, 10.395], [9.41, 3.754, 6.034], [3.272, -0.029, 22.558], [8.842, -0.079, 20.534], [1.86, 5.227, 23.043], [9.948, 0.425, 18.549], [2.064, 8.747, 20.958], [8.48, 1.729, 24.523], [8.482, 8.725, 24.524], [2.076, 6.572, 18.667], [0.745, -0.022, 22.758], [5.996, 3.479, 22.758], [0.423, 8.728, 24.57], [6.051, 5.088, 19.198], [9.776, -0.023, 24.15], [2.03, 3.476, 18.922], [4.398, 5.522, 20.259], [1.861, 8.727, 23.044], [5.13, 0.261, 19.659], [8.481, 5.229, 24.525], [0.237, 4.821, 16.812], [8.706, 3.445, 20.447], [7.439, 1.722, 20.775], [7.558, -0.153, 18.752], [7.337, 5.118, 20.918], [2.168, 0.243, 18.818], [2.946, 6.969, 20.416], [6.253, 1.78, 18.781], [8.524, 6.972, 22.566], [3.231, 8.725, 24.516], [8.524, -0.027, 22.567], [0.422, 1.728, 24.571], [0.551, 5.223, 18.759], [4.244, 8.395, 19.786], [9.228, 3.4, 16.709], [5.997, -0.02, 22.758], [3.271, 3.475, 22.56], [0.743, 3.477, 22.755], [4.524, 6.977, 24.145], [9.988, 3.234, 18.744], [7.112, 8.728, 23.051], [1.859, 1.728, 23.043], [7.282, 8.859, 20.915], [5.67, 1.728, 24.571], [10.204, 2.395, 15.359], [7.439, 3.598, 18.76], [10.068, 1.67, 20.819], [4.524, -0.024, 24.144], [9.776, 3.477, 24.149], [0.919, 1.77, 19.328], [5.034, 3.169, 19.612], [0.746, 6.977, 22.757], [5.997, 6.979, 22.76], [3.306, 3.692, 20.452], [4.524, 3.477, 24.144], [5.671, 5.227, 24.572], [9.673, 6.729, 18.523], [6.054, 8.853, 19.149], [1.965, 5.203, 20.949], [7.111, 1.729, 23.05], [3.229, 1.726, 24.514], [3.231, 5.229, 24.515], [0.424, 5.226, 24.57], [9.776, 6.977, 24.149], [9.776, 8.712, 20.396], [8.718, 6.98, 20.338], [3.273, 6.973, 22.558], [2.379, 1.746, 20.883], [5.471, 5.43, 17.358], [8.521, 3.476, 22.567], [7.111, 5.228, 23.052], [5.67, 8.73, 24.571], [3.287, -0.211, 20.363], [7.947, 4.476, 15.791], [4.414, -0.066, 15.972], [3.65, 3.829, 13.262], [8.884, 0.533, 14.288], [1.353, 8.333, 14.132], [1.431, 4.112, 14.58], [7.985, 7.007, 16.452], [7.021, 6.99, 19.114], [0.823, 8.696, 17.723], [5.711, 8.68, 17.224], [5.636, 3.602, 15.409], [9.841, 5.185, 20.484], [1.378, 6.21, 12.956], [5.279, 1.752, 17.128], [3.963, 7.007, 16.602]]}, "run_times": ["melt and quench of 2 cells with the learned potential PET-MAD, 64 runs (158 atoms): 1,939 to 5,186 s each on 4 vCPUs (AMD EPYC, Intel Xeon).", "r²SCAN relaxation, 123 runs (158 atoms): 122 to 1,612 s each on 16 vCPUs (AMD EPYC, Intel Xeon).", "HSE06 single point, 4 runs (158 atoms): 371 to 1,193 s each on 16 vCPUs (AMD EPYC, Intel Xeon)."]}